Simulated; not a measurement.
{"formula": "Y(CO3)2", "space_group": "I-42d", "property": "vacancy", "of": {"defect": "C vacancy", "charge": 0}, "method": {"name": "r²SCAN supercell, relaxed in a fixed cell", "program": "dft", "known_error": "In 25 pure metals the vacancy's energy was 0.3 eV from the measured one on average and up to 1.1 eV off; no alloy or metallic compound was checked, and of magnetic compounds only two oxides, whose O vacancies were 0.3 and 0.9 eV too high."}, "notes": ["The remaining notes are on the crystal's structure and ground state.", "r²SCAN can give a metal moments that are too large, or that the real one lacks, and can choose the wrong order."], "caution": "Some of these results are doubtful; see the notes after them.", "structure": {"cell": {"a": 7.811, "c": 6.809}, "sites": [["Y", "4a", 0, 0, 0], ["C", "8d", 0.3127, 0.25, 0.125], ["O", "8d", 0.1482, 0.25, 0.125], ["O", "16e", 0.1058, 0.1436, 0.7291]], "relaxed_in": "r²SCAN", "starting_structure": "a calculated one from the Alexandria database"}, "values": {"formation_energy_with_its_atom_put_in_its_element_eV": null, "element_as": null, "change_of_net_moment_muB": null}, "ground_state": {"method": "r²SCAN", "program": "dft", "energy_above_hull_meV_per_atom": 128, "magnetic_order": "ferromagnetic", "kind_of_order_is_decided_in_this_method": false}, "notes_on_the_results": {"notes": ["Another defect let the crystal relax to a form that is 10 meV per atom lower, so the crystal is unstable at 0 K, and these numbers are for the undistorted form.", "Its energy isn't settled. Of the 26 atoms over 5.0 Å away, it moves 2 by more than the 0.5 Å that is allowed. The largest such move is O's 0.56 Å, so the supercell may be too small for it, or the crystal unstable. With the atom put back, the supercell doesn't return to the crystal's state, but stays 2.44 eV above it. In a supercell of 72 atoms that repeats every 10.4 Å, the calculation gave 2.67 eV for the vacancy, against graphite (space group P6_3/mmc). Relaxed again without the vacancy, the supercell stays 2.44 eV above the undistorted crystal, so the vacancy is set against the undistorted one, with only 0.05 eV taken off for that. A lone vacancy's energy in this crystal may be very different, so nothing here counts as a value. A learned potential (PET-OMat) gave DFT its first guess.", "The remaining notes are on the crystal's structure and ground state.", "The magnetic order is undecided, since a rougher run with opposed spins, which are slight within the atomic spheres, ended near or below parallel spins and wasn't followed up.", "The crystal's carriers and moments are those of holes in its anions' p bands. A functional without exact exchange spreads such holes too far, and so can a hybrid on the same symmetric structure. A real crystal would probably trap them, on single anions or in bonds between two, and not be a magnetic metal."]}, "run_times": {"this_property": ["The learned potential PET-OMat, relaxations of a supercell with a vacancy (71 atoms, 1 defect position): 4.7 min on 16 vCPUs (AMD EPYC).", "r²SCAN relaxation in a fixed cell, 4 runs (3×3×3 k-mesh, spin-polarised): from 2.0 min (71 atoms, 10 steps) to 5.3 min (72 atoms, 22 steps) on 16 vCPUs, summing to 15 min.", "r²SCAN single point, 4 runs (spin-polarised): from 23 s (18 atoms, 768 k-points) to 10 min (71 atoms, 192 k-points) on 16 vCPUs, summing to 20 min.", "r²SCAN single point (18 atoms, 108 k-points, spin-polarised): 19 s on 4 vCPUs (Intel Xeon).", "Together these used 11 vCPU-hours.", "Its runs, timed or not, include those on the perfect crystal, but not any shared ones behind its element's energy."]}}